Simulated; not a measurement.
{"material": "amorphous Sn₁₅Ge₁₂Se₇₃", "nominal_atomic_percent": {"Ge": 12.0, "Se": 73.0, "Sn": 15.0}, "how_its_cells_were_made": "A learned potential (a NEP) cooled 6 melts of about 100 atoms (starting temperature 1200 K) at 0.7 K/ps, under 0.3 GPa, and another, PET-MAD, annealed them. VASP, in r²SCAN+rVV10 without spin, then relaxed each glass's atoms and volume at 0 K. The melts were cooled under a load, which was chosen to bring six trial glasses near their measured densities. So fast a quench leaves more disorder than a real glass has, and the composition may really crystallise or unmix.", "cell": "Number 6 of 6. One cell's values scatter about the glass's.", "atoms_in_the_cell": {"Ge": 12, "Se": 73, "Sn": 15}, "structure": {"method": "A learned potential's quench, last relaxed in r²SCAN+rVV10 by our DFT code.", "cubic_cell_side_angstrom": 14.469, "positions_angstrom": {"Ge": [[1.84, 11.73, 2.69], [9.82, 10.47, 13.08], [1.24, 2.03, 6.97], [13.04, 3.67, 2.69], [5.13, 1.75, 1.11], [0.4, 6.17, 0.69], [9.17, 2.19, 8.32], [13.69, 8.59, 7.67], [5.72, 4.47, 3.3], [6.1, 2.31, 9.78], [11.73, 1.02, 1.65], [7.0, 9.27, 8.22]], "Se": [[11.1, 3.32, 1.35], [7.51, 4.49, 1.71], [3.88, 14.23, 0.59], [10.53, 0.26, 7.68], [2.32, 14.01, 3.14], [9.59, 9.42, 0.72], [11.88, 4.16, 10.47], [6.97, 1.76, 7.58], [8.84, 8.82, 11.69], [0.32, 3.11, 8.84], [5.84, 7.9, 9.78], [7.86, 6.82, 1.96], [5.96, 6.58, 13.06], [3.57, 5.32, 8.17], [9.74, 12.02, 5.18], [13.33, 1.41, 3.44], [5.46, 12.83, 5.54], [10.09, 4.29, 7.55], [9.09, 8.27, 7.78], [11.72, 11.5, 8.69], [2.24, 9.22, 11.07], [4.04, 3.24, 14.06], [1.28, 12.48, 9.61], [5.24, 11.96, 9.96], [9.57, 5.22, 13.05], [3.43, 1.22, 6.65], [11.77, 10.65, 2.41], [0.91, 2.62, 12.69], [9.45, 2.24, 10.7], [0.31, 7.84, 2.38], [12.86, 8.94, 13.12], [7.47, 0.94, 11.18], [5.4, 9.85, 13.69], [3.57, 11.67, 6.41], [9.58, 2.12, 4.54], [10.15, 13.83, 1.96], [4.73, 2.31, 3.39], [5.54, 8.83, 6.38], [3.55, 10.08, 2.72], [13.22, 0.21, 14.45], [4.83, 13.9, 12.92], [14.39, 0.05, 6.68], [11.91, 0.74, 12.49], [0.34, 11.15, 4.46], [1.75, 7.76, 5.46], [7.26, 12.11, 1.8], [7.41, 1.41, 0.7], [13.74, 6.31, 8.31], [0.79, 14.43, 10.75], [12.03, 11.14, 12.59], [8.75, 12.57, 12.74], [0.7, 4.04, 1.72], [1.54, 9.16, 7.35], [10.43, 6.05, 3.79], [7.38, 11.41, 9.2], [1.61, 11.36, 11.72], [8.71, 13.53, 6.61], [0.85, 11.61, 0.55], [10.64, 6.07, 11.06], [12.48, 5.11, 4.57], [2.18, 6.67, 13.65], [12.92, 6.2, 13.97], [3.92, 1.48, 10.2], [12.88, 13.94, 10.82], [12.42, 8.86, 5.7], [6.49, 5.14, 5.44], [6.93, 9.15, 4.52], [12.73, 9.58, 9.6], [13.02, 12.34, 3.52], [4.14, 6.18, 2.8], [2.88, 5.76, 10.38], [6.54, 4.56, 10.07], [0.99, 3.71, 5.26]], "Sn": [[4.76, 9.74, 11.2], [13.67, 9.67, 0.96], [12.87, 3.59, 12.98], [8.42, 7.46, 13.91], [1.33, 5.66, 6.94], [11.9, 2.41, 5.93], [10.54, 10.18, 6.83], [7.82, 0.23, 3.08], [6.97, 3.98, 12.67], [2.14, 13.67, 5.68], [8.94, 4.46, 5.19], [4.23, 5.69, 0.31], [5.66, 11.17, 3.58], [6.48, 12.14, 13.77], [2.16, 3.33, 10.66]]}}, "density": {"method": "The volume that VASP's r²SCAN+rVV10 gave after the learned potential's quench.", "known_error": "It was about 4% under the measured density in 32 chalcogenide glasses and films.", "g_per_cm3": 4.61}, "thermal_conductivity": {"method": "Calculated by the harmonic theory of Allen and Feldman, in r²SCAN+rVV10 without spin, by our plane-wave PAW DFT code. That relaxed the cell's atoms again at its volume, to 0.003 eV/Å, and found its force constants by perturbation theory, at 300 eV and Γ. They were interpolated to 4×4×4 wavevectors, with the long-ranged forces of the Born charges. A mode's diffusivity sums its couplings to the others by the heat flux, and we gave that sum's delta function a Gaussian's standard deviation of 0.35 meV, which is four spacings of the lower half of the modes. The modes have Bose–Einstein statistics, and the structure is frozen at every temperature. Anharmonicity, the long free paths of sound waves, any electrons' heat and a film's interfaces are left out.", "known_error": "It usually reads low, and it failed its check on changes. For about 35 chalcogenide glasses and films at room temperature, it gave a median of about 0.75 of the measured value, and 0.6 to 1.15 for eight in ten. Most bulk selenides read about 0.7, as did Ge₂Sb₂Te₅, the best-measured film, while one laboratory's films and two Te-rich glasses mostly read high. It followed the changes among bulk Ge–Ga–Se glasses, but among like tellurides it did worse than assuming none. Other temperatures are unchecked, and many such glasses soften or crystallise below 600 K.", "cautions": ["Some of these results are doubtful; see the notes after them."], "at_300_k_w_per_m_k": 0.142, "along_x_y_and_z_at_300_k_w_per_m_k": [0.147, 0.146, 0.133], "by_temperature_w_per_m_k": {"100 K": 0.13, "150 K": 0.137, "200 K": 0.14, "250 K": 0.141, "300 K": 0.142, "400 K": 0.143, "500 K": 0.143, "600 K": 0.144}, "notes_on_the_results": {"cautions": ["In this cell, some interpolated modes away from Γ are imaginary, and are left out."]}}, "dielectric_response": {"method": "Perturbation theory in r²SCAN+rVV10 by our DFT code, on one shifted k-point, with the ions' part from the harmonic modes at Γ. One soft mode can dominate that part in a cell.", "known_error": "These weren't checked against measurements, and defect levels in a quenched cell's gap can inflate them. In 99 chalcogenide cells the electronic constant was a median 6% above that of a method in VASP, and the static one 9%. In this cell, the program warned that the k-points may be too few for this response.", "electronic_dielectric_constant": 7.75, "static_dielectric_constant": 11.8, "mean_born_charges_e": {"Ge": 2.5, "Se": -1.0, "Sn": 2.89}}, "run_times": ["r²SCAN+rVV10 relaxation, perturbation theory with a field and Allen–Feldman sums in our DFT code (100 atoms): 1,134 s on 16 vCPUs (AMD EPYC)."]}